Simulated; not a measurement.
{"formula": "Ba2MgIrO6", "space_group": "Fm-3m", "property": "electric field gradients and quadrupole couplings", "method": {"name": "r²SCAN", "program": "dft", "known_error": "In our tests on 74 crystals, none a known magnet or with a U, 83 quadrupole couplings lay typically 10% from the measured ones, but small ones can be far off, and in four salts with nearly degenerate d orbitals Fe's Mössbauer splittings were mostly 1.6 to 3 times too large."}, "notes": ["The gradients are for atoms at rest. Vzz is the tensor's principal value of largest size. A coupling is the size of eQVzz/h, for the isotope's tabulated quadrupole moment Q (Stone, IAEA, INDC(NDS)-0833, 2021).", "Spin–orbit coupling is left out, which can move the gradients at and beside Ir. In our tests it moved some heavy elements' by next to nothing, and Bi's in Bi₂Se₃ by over half.", "The gradients are those of the magnetic state, whose order, uneven filling of the orbitals or slight distortion can give a site a gradient or an asymmetry that the structure's symmetry forbids. Where it makes a site's atoms differ, the largest is given. An NQR line leaves out the hyperfine field of that order, which would split it.", "The remaining notes are on the crystal's structure and ground state.", "The magnetic orders were compared without spin–orbit coupling, which is strong on Ir, and can change which is lowest.", "r²SCAN can choose the wrong magnetic order, or give one to a crystal that really has none."], "caution": "The crystal's structure or ground state is in some doubt; see the notes after the results.", "values": {"sites": {"Ba": {"Vzz_1e21_V_per_m2": 0.64, "asymmetry": 0.0, "isotope": "137Ba", "quadrupole_coupling_size_MHz": 3.66, "highest_NQR_line_MHz": 1.83}, "Mg": {"Vzz_1e21_V_per_m2": -0.136, "asymmetry": 0.0, "isotope": "25Mg", "quadrupole_coupling_size_MHz": 0.654, "highest_NQR_line_MHz": 0.196}, "Ir": {"Vzz_1e21_V_per_m2": null}, "O": {"Vzz_1e21_V_per_m2": 8.4, "asymmetry": 0.0, "Vzz_axis": "along ⟨100⟩ (along its bonds to Ir and Mg)", "isotope": "17O", "quadrupole_coupling_size_MHz": 5.2, "highest_NQR_line_MHz": 1.56}}}, "structure": {"cell": {"a": 8.08}, "sites": [["Ba", "8c", 0.25, 0.25, 0.25], ["Mg", "4a", 0, 0, 0], ["Ir", "4b", 0.5, 0.5, 0.5], ["O", "24e", 0.26, 0, 0]], "relaxed_in": "r²SCAN", "starting_structure": "a calculated one from the Alexandria database"}, "ground_state": {"method": "r²SCAN", "program": "dft", "energy_above_hull_meV_per_atom": 0, "magnetic_order": "antiferromagnetic"}, "notes_on_the_results": {"notes": ["In 10²¹ V/m², Vzz comes out as +0.16 (asymmetry 0.00) at Ir. That isn't given as a value, since this run lacks the harder PAW data that we use for that element.", "Among the atoms of O, Vzz lies along 3 different directions.", "By Löwdin's projections, O's p orbital along the axis of Vzz holds 1.56 electrons, and the two across it 1.72 each on average. These counts move charge from anions to cations, so they compare only between sites with like neighbours, and to about 0.03 electron. In our tests an imbalance of under 0.2 electron followed the gradient poorly.", "The remaining notes are on the crystal's structure and ground state.", "Without a U, the gap in r²SCAN of a compound with moments on an open d shell can be several times too narrow."]}, "run_times": {"this_property": ["r²SCAN single point with electric field gradients (20 atoms, 150 k-points, spin-polarised): 15 s on 16 vCPUs (AMD EPYC).", "r²SCAN single point (20 atoms, 150 k-points, spin-polarised): 19 s on 16 vCPUs (AMD EPYC).", "Together these used 9.1 vCPU-minutes."]}}